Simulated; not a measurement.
{"material": "SrSi on ZnS(110)", "family": "metallic compounds on III–V and II–VI semiconductors", "design": {"semiconductor": "ZnS", "face": "(110)", "contact": "SrSi"}, "name": "SrSi on ZnS(110)", "semiconductor": "ZnS", "semiconductor_face": "(110)", "contact": "SrSi", "contact_structure": "relaxed from COD 1538529", "contact_space_group": "Cmcm", "spin": "none, so any magnetic order is left out", "terminating_element": null, "segregated_element": null, "method": "Periodic cells of alternating semiconductor and contact, each with two interfaces and its own orientation of the contact, which takes the strain. The learned potential PET-MAD chose each cell's endings and arrangement. Our DFT code then relaxed all but the semiconductor's middle in r²SCAN (PAW, 480 eV). A barrier joins r²SCAN's Fermi level to the bulk's HSE06 band edges through the electrostatic potential in that middle, with spin–orbit coupling in the valence edge. It and the interface energy are means of the cell's two interfaces. The interface energy is against the bulk semiconductor and the strained contact, whose strain energy is the learned potential's, at the chemical potentials given, which are in the middle of any range that is left free, and against the pure element for any added atoms. That with no reservoir has each cell at the potentials that favour it least, of those that the two crystals allow. A relaxation has settled once its forces are under 0.12 eV/Å and the next step promises under 0.03 eV, or once they are under 0.35 eV/Å and two steps have gained under 0.03 eV.", "check_against_measurements": {"summary": "This method failed its comparison with measurements on such contacts. Against 47 published barriers of cleanly laid contacts on III–V crystals, nearly all pure metals and two on an antimony-covered face, it was 0.30 eV off (root mean square), and 0.19 eV too low on average. The difference between two contacts on one crystal was 0.22 eV off, which is worse than the 0.17 eV of predicting none, though the difference between two semiconductors under one metal did beat that. These compounds, the ordered alloys and interface energies are unchecked. So these values are this method's, and aren't known to be a real contact's.", "properties": {}}, "notes": ["every interface is clean and at 0 K; the search lets the outer 3 to 4 Å of each crystal mix, which for a reactive metal can take up most or all of the contact, as that may be only 11 Å thick", "the search is short and can miss the lowest arrangement, and the barriers have no image lowering or band bending", "the k-mesh is shifted to leave out the zone's centre, so states at a band's very edge aren't sampled; a negative barrier means that the Fermi level lies in the band, and its size is rough", "VASP supplied the band edges' small steps from the k-mesh to the true extrema, and the spin–orbit shift", "the comparison with measurements above has no II–VI crystal; in a separate one, electron barriers on ZnS, ZnTe and CdTe were nearly 0.4 eV too low"], "caution": "Some of these results are doubtful; see the notes after them.", "electron_barrier_eV": 0.96, "hole_barrier_eV": 2.4, "hse06_band_gap_eV": 3.36, "interface_energy_J_per_m2": -1.25, "interface_energy_with_no_reservoir_J_per_m2": -0.38, "values_are": "means over the cells", "cells_without_a_result": 0, "barrier_standard_error_eV": 0.35, "barrier_standard_error_is": "from the difference between a cell's two interfaces", "chemical_potentials_against_the_elements_eV": {"Zn": -0.98, "S": -0.98, "Sr": -0.55, "Si": -0.55}, "cells": [{"contact_face": "(001)", "contact_strains_percent": [5.3, -4.8], "area_angstrom2": 82.1, "formula": "S53Si21Sr25Zn45", "electron_barrier_eV": 1.26, "hole_barrier_eV": 2.1, "interface_energy_J_per_m2": -1.34, "rough_electron_barriers_at_the_semiconductors_upper_and_lower_faces_from_the_field_in_its_middle_eV": [1.58, 0.94], "k_mesh": [4, 4, 1], "largest_force_eV_per_angstrom": 0.112, "relaxation_settled": true, "thickest_mixed_layer_angstrom": 3.4, "contact_atoms": 46, "contact_atoms_over_3.6_angstrom_from_the_semiconductors": 27, "structure_from_the_learned_potential": {"lattice_angstrom": [[7.62, 5.388, 0.0], [-7.62, 5.388, 0.0], [2.089, -2.833, 40.199]], "species": ["Si", "Si", "Si", "Si", "Sr", "Sr", "Sr", "S", "Sr", "Sr", "Sr", "S", "S", "S", "Sr", "Zn", "S", "S", "Zn", "S", "Zn", "S", "Zn", "Zn", "Zn", "S", "Zn", "S", "Zn", "S", "S", "S", "S", "S", "S", "Zn", "Zn", "Zn", "Zn", "S", "S", "S", "S", "Zn", "Zn", "Zn", "Zn", "S", "S", "S", "S", "Zn", "Zn", "Zn", "Zn", "S", "S", "S", "S", "Zn", "Zn", "Zn", "Zn", "S", "S", "S", "S", "Zn", "Zn", "Zn", "Zn", "S", "S", "S", "S", "Zn", "Zn", "Zn", "Zn", "S", "S", "S", "S", "Zn", "Zn", "Zn", "Zn", "S", "Zn", "S", "Zn", "S", "S", "Zn", "Zn", "S", "Zn", "Zn", "S", "Zn", "Zn", "S", "S", "Sr", "S", "Sr", "S", "S", "S", "Sr", "Si", "Zn", "Sr", "Sr", "S", "Sr", "Si", "Si", "Si", "Si", "Si", "Si", "Si", "Sr", "Sr", "Sr", "Si", "Si", "Si", "Sr", "Sr", "Sr", "Si", "Si", "Si", "Sr", "Sr", "Sr", "Si", "Si", "Si", "Sr", "Sr", "Sr"], "cartesian_positions_angstrom": [[-0.537, 7.393, -14.974], [4.33, 7.176, -15.201], [1.468, 2.048, -15.452], [-4.924, 5.442, -15.388], [6.855, 5.221, -14.626], [1.974, 5.029, -14.472], [-2.071, 4.574, -14.25], [0.12, 4.378, -12.381], [2.243, 8.275, -12.604], [-5.814, 7.261, -12.27], [-1.694, 7.701, -12.028], [3.749, 4.171, -12.023], [0.115, 10.033, -11.857], [-3.673, 5.102, -11.808], [-1.564, 3.812, -10.329], [3.739, 5.192, -9.943], [5.612, 6.569, -9.509], [2.043, 6.888, -9.748], [-0.03, 10.75, -9.637], [-5.865, 6.872, -9.421], [-3.96, 5.681, -9.486], [-1.812, 6.736, -9.342], [0.273, 5.898, -8.888], [-2.039, 2.454, -7.561], [1.976, 8.111, -7.711], [3.775, 4.094, -7.745], [1.926, 2.735, -7.522], [0.04, 9.426, -7.688], [-1.928, 8.191, -7.534], [-3.756, 4.075, -7.721], [-0.041, 4.02, -7.61], [1.905, 6.755, -5.782], [-1.917, 6.755, -5.702], [-1.901, 1.272, -5.65], [1.92, 1.33, -5.693], [-3.79, 5.373, -5.723], [0.042, -0.047, -5.739], [-0.02, 5.413, -5.67], [3.773, 5.344, -5.752], [-3.81, 4.041, -3.81], [0.0, 9.429, -3.81], [0.0, 4.041, -3.81], [3.81, 4.041, -3.81], [-1.905, 8.082, -3.81], [1.905, 2.694, -3.81], [1.905, 8.082, -3.81], [-1.905, 2.694, -3.81], [-1.905, 6.735, -1.905], [1.905, 1.347, -1.905], [1.905, 6.735, -1.905], [-1.905, 1.347, -1.905], [0.0, 0.0, -1.905], [3.81, 5.388, -1.905], [-3.81, 5.388, -1.905], [0.0, 5.388, -1.905], [0.0, 9.429, 0.0], [3.81, 4.041, 0.0], [-3.81, 4.041, 0.0], [0.0, 4.041, 0.0], [1.905, 2.694, 0.0], [-1.905, 2.694, 0.0], [-1.905, 8.082, 0.0], [1.905, 8.082, 0.0], [1.905, 1.347, 1.905], [-1.905, 1.347, 1.905], [-1.905, 6.735, 1.905], [1.905, 6.735, 1.905], [3.81, 5.388, 1.905], [0.0, 5.388, 1.905], [-7.62, 5.388, 1.905], [-3.81, 5.388, 1.905], [3.81, 4.041, 3.81], [0.0, 4.041, 3.81], [0.0, 9.429, 3.81], [-3.81, 4.041, 3.81], [-1.905, 2.694, 3.81], [1.905, 8.082, 3.81], [1.905, 2.694, 3.81], [-1.905, 8.082, 3.81], [-1.894, 1.318, 5.673], [1.909, 6.745, 5.732], [1.896, 1.318, 5.667], [-1.907, 6.737, 5.716], [0.004, 5.399, 5.717], [-3.812, 5.382, 5.722], [3.81, 5.382, 5.726], [0.003, -0.043, 5.753], [-3.835, 4.038, 7.65], [1.932, 2.735, 7.488], [0.004, 4.022, 7.616], [-1.927, 2.737, 7.49], [3.835, 4.045, 7.646], [0.005, 9.401, 7.741], [1.917, 8.01, 7.695], [-1.908, 8.035, 7.651], [-5.675, 6.774, 9.345], [-0.036, 0.27, 9.406], [-3.774, 5.45, 9.49], [-1.99, 1.425, 9.37], [0.026, 5.263, 9.57], [3.834, 5.356, 9.592], [1.905, 6.688, 9.607], [-1.846, 6.702, 9.544], [-0.023, 7.93, 11.424], [4.182, 4.177, 11.662], [2.133, 2.143, 12.021], [-3.818, 4.936, 11.923], [-0.049, 10.809, 12.043], [0.074, 4.585, 11.92], [-1.88, 2.372, 11.996], [2.908, 8.542, 13.022], [5.75, 4.57, 13.308], [2.456, 5.606, 13.502], [-2.034, 5.272, 14.244], [1.181, 2.386, 14.907], [-6.604, 4.899, 14.766], [-1.47, 8.217, 15.086], [-3.926, 2.84, 15.16], [4.864, 4.974, 15.535], [0.575, 4.395, 15.772], [-1.053, 9.624, 17.02], [-3.995, 4.407, 16.974], [1.204, 4.513, 17.971], [-1.276, 2.166, 16.861], [-4.186, 7.829, 16.802], [1.231, 7.322, 16.886], [-1.412, 8.326, 19.05], [-3.886, 2.938, 18.933], [1.173, 2.744, 19.444], [-1.581, 5.189, 18.958], [3.959, 5.2, 19.097], [-6.392, 5.065, 19.031], [-1.311, 9.722, 21.061], [-3.886, 4.33, 20.925], [1.287, 4.226, 21.321], [-1.386, 2.251, 21.4], [-3.776, 7.486, 21.327], [1.123, 7.382, 20.996], [-1.266, 8.369, 23.113], [-4.221, 3.061, 22.945], [1.465, 3.061, 23.402], [-1.111, 5.094, 23.615], [3.89, 5.293, 23.359], [-6.507, 5.23, 22.99]]}, "structure_relaxed_in_r2scan": {"lattice_angstrom": [[7.62, 5.388, 0.0], [-7.62, 5.388, 0.0], [2.1, -2.884, 40.194]], "species": ["Si", "Si", "Si", "Si", "Sr", "Sr", "Sr", "S", "Sr", "Sr", "Sr", "S", "S", "S", "Sr", "Zn", "S", "S", "Zn", "S", "Zn", "S", "Zn", "Zn", "Zn", "S", "Zn", "S", "Zn", "S", "S", "S", "S", "S", "S", "Zn", "Zn", "Zn", "Zn", "S", "S", "S", "S", "Zn", "Zn", "Zn", "Zn", "S", "S", "S", "S", "Zn", "Zn", "Zn", "Zn", "S", "S", "S", "S", "Zn", "Zn", "Zn", "Zn", "S", "S", "S", "S", "Zn", "Zn", "Zn", "Zn", "S", "S", "S", "S", "Zn", "Zn", "Zn", "Zn", "S", "S", "S", "S", "Zn", "Zn", "Zn", "Zn", "S", "Zn", "S", "Zn", "S", "S", "Zn", "Zn", "S", "Zn", "Zn", "S", "Zn", "Zn", "S", "S", "Sr", "S", "Sr", "S", "S", "S", "Sr", "Si", "Zn", "Sr", "Sr", "S", "Sr", "Si", "Si", "Si", "Si", "Si", "Si", "Si", "Sr", "Sr", "Sr", "Si", "Si", "Si", "Sr", "Sr", "Sr", "Si", "Si", "Si", "Sr", "Sr", "Sr", "Si", "Si", "Si", "Sr", "Sr", "Sr"], "cartesian_positions_angstrom": [[-0.523, 7.429, -14.974], [4.318, 7.184, -15.177], [1.454, 2.083, -15.435], [-4.892, 5.47, -15.402], [6.848, 5.244, -14.631], [1.978, 5.043, -14.471], [-2.048, 4.608, -14.276], [0.124, 4.424, -12.322], [2.212, 8.336, -12.731], [-5.828, 7.285, -12.281], [-1.676, 7.693, -12.04], [3.749, 4.142, -11.966], [0.097, 10.05, -11.838], [-3.693, 5.109, -11.804], [-1.627, 3.762, -10.375], [3.735, 5.197, -9.942], [5.621, 6.543, -9.443], [2.042, 6.895, -9.75], [-0.023, 10.74, -9.638], [-5.867, 6.858, -9.404], [-3.97, 5.672, -9.519], [-1.829, 6.72, -9.331], [0.259, 5.859, -8.985], [-2.017, 2.467, -7.545], [1.983, 8.098, -7.733], [3.777, 4.083, -7.719], [1.924, 2.732, -7.528], [0.043, 9.412, -7.672], [-1.928, 8.183, -7.54], [-3.756, 4.071, -7.713], [-0.041, 4.024, -7.612], [1.907, 6.756, -5.773], [-1.916, 6.75, -5.691], [-1.898, 1.272, -5.638], [1.918, 1.33, -5.684], [-3.794, 5.373, -5.736], [0.044, -0.048, -5.754], [-0.014, 5.414, -5.683], [3.774, 5.347, -5.76], [-3.81, 4.041, -3.81], [0.0, 9.429, -3.81], [0.0, 4.041, -3.81], [3.81, 4.041, -3.81], [-1.905, 8.082, -3.81], [1.905, 2.694, -3.81], [1.905, 8.082, -3.81], [-1.905, 2.694, -3.81], [-1.905, 6.735, -1.905], [1.905, 1.347, -1.905], [1.905, 6.735, -1.905], [-1.905, 1.347, -1.905], [0.0, 0.0, -1.905], [3.81, 5.388, -1.905], [-3.81, 5.388, -1.905], [0.0, 5.388, -1.905], [0.0, 9.429, 0.0], [3.81, 4.041, 0.0], [-3.81, 4.041, 0.0], [0.0, 4.041, 0.0], [1.905, 2.694, 0.0], [-1.905, 2.694, 0.0], [-1.905, 8.082, 0.0], [1.905, 8.082, 0.0], [1.905, 1.347, 1.905], [-1.905, 1.347, 1.905], [-1.905, 6.735, 1.905], [1.905, 6.735, 1.905], [3.81, 5.388, 1.905], [0.0, 5.388, 1.905], [-7.62, 5.388, 1.905], [-3.81, 5.388, 1.905], [3.81, 4.041, 3.81], [0.0, 4.041, 3.81], [0.0, 9.429, 3.81], [-3.81, 4.041, 3.81], [-1.905, 2.694, 3.81], [1.905, 8.082, 3.81], [1.905, 2.694, 3.81], [-1.905, 8.082, 3.81], [-1.892, 1.322, 5.669], [1.91, 6.748, 5.722], [1.898, 1.323, 5.661], [-1.909, 6.739, 5.706], [0.003, 5.408, 5.728], [-3.812, 5.387, 5.734], [3.811, 5.387, 5.739], [0.005, -0.043, 5.773], [-3.835, 4.04, 7.638], [1.938, 2.742, 7.497], [0.007, 4.026, 7.605], [-1.926, 2.739, 7.504], [3.839, 4.05, 7.642], [0.003, 9.413, 7.739], [1.911, 8.015, 7.701], [-1.903, 8.042, 7.655], [-5.678, 6.759, 9.316], [-0.042, 0.259, 9.464], [-3.777, 5.438, 9.507], [-1.984, 1.437, 9.372], [0.032, 5.261, 9.577], [3.843, 5.369, 9.609], [1.91, 6.692, 9.586], [-1.845, 6.693, 9.512], [-0.045, 7.885, 11.466], [4.198, 4.197, 11.642], [2.153, 2.167, 11.998], [-3.768, 4.942, 11.88], [-0.025, 10.773, 11.989], [0.099, 4.604, 11.9], [-1.858, 2.348, 12.04], [2.918, 8.585, 12.969], [5.759, 4.533, 13.338], [2.497, 5.602, 13.561], [-2.032, 5.313, 14.229], [1.224, 2.345, 14.84], [-6.62, 4.886, 14.747], [-1.459, 8.201, 15.108], [-4.01, 2.908, 15.124], [4.856, 4.92, 15.555], [0.558, 4.34, 15.717], [-1.015, 9.626, 17.026], [-3.992, 4.394, 16.966], [1.121, 4.47, 17.915], [-1.304, 2.137, 16.838], [-4.186, 7.788, 16.789], [1.227, 7.311, 16.894], [-1.419, 8.366, 19.062], [-3.886, 2.936, 18.947], [1.241, 2.759, 19.443], [-1.621, 5.25, 18.953], [3.893, 5.177, 19.114], [-6.396, 5.067, 19.039], [-1.313, 9.763, 21.078], [-3.871, 4.318, 20.955], [1.314, 4.244, 21.354], [-1.359, 2.271, 21.367], [-3.785, 7.469, 21.325], [1.104, 7.394, 20.995], [-1.328, 8.365, 23.104], [-4.259, 3.052, 22.968], [1.491, 3.038, 23.402], [-1.117, 5.096, 23.59], [3.901, 5.303, 23.338], [-6.51, 5.227, 22.996]]}}, {"contact_face": "(010)", "contact_strains_percent": [4.7, 0.2], "area_angstrom2": 82.1, "formula": "S52Si16Sr23Zn48", "electron_barrier_eV": 0.66, "hole_barrier_eV": 2.7, "interface_energy_J_per_m2": -1.16, "rough_electron_barriers_at_the_semiconductors_upper_and_lower_faces_from_the_field_in_its_middle_eV": [0.03, 1.29], "depth_of_the_deepest_atom_whose_bonding_differs_from_the_bulks_angstrom": 3.8, "k_mesh": [4, 2, 1], "largest_force_eV_per_angstrom": 0.053, "relaxation_settled": true, "thickest_mixed_layer_angstrom": 3.4, "contact_atoms": 39, "contact_atoms_over_3.6_angstrom_from_the_semiconductors": 20, "structure_from_the_learned_potential": {"lattice_angstrom": [[3.81, 5.388, 0.0], [-11.43, 5.388, 0.0], [4.047, -4.635, 38.892]], "species": ["Sr", "Sr", "Sr", "Sr", "Zn", "S", "S", "Sr", "S", "S", "Sr", "S", "Sr", "Zn", "S", "S", "Zn", "S", "S", "Zn", "Zn", "Zn", "Zn", "Zn", "S", "S", "Zn", "S", "S", "S", "S", "S", "S", "Zn", "Zn", "Zn", "Zn", "S", "S", "S", "S", "Zn", "Zn", "Zn", "Zn", "S", "S", "S", "S", "Zn", "Zn", "Zn", "Zn", "S", "S", "S", "S", "Zn", "Zn", "Zn", "Zn", "S", "S", "S", "S", "Zn", "Zn", "Zn", "Zn", "S", "S", "S", "S", "Zn", "Zn", "Zn", "Zn", "S", "S", "S", "S", "Zn", "Zn", "Zn", "Zn", "S", "S", "Zn", "S", "S", "Zn", "Zn", "Zn", "Zn", "Zn", "Zn", "S", "S", "S", "S", "Sr", "Sr", "S", "Sr", "Sr", "S", "Zn", "Zn", "S", "Zn", "Zn", "Sr", "Sr", "Sr", "Sr", "Si", "Si", "Si", "Si", "Si", "Si", "Si", "Si", "Sr", "Sr", "Sr", "Sr", "Sr", "Sr", "Sr", "Sr", "Si", "Si", "Si", "Si", "Si", "Si", "Si", "Si"], "cartesian_positions_angstrom": [[-7.505, 9.544, -14.859], [-1.95, 6.738, -14.852], [-1.177, 2.732, -14.717], [-6.216, 5.354, -14.548], [0.731, 5.344, -13.537], [-3.541, 2.102, -13.19], [-3.815, 5.824, -12.985], [-9.445, 7.187, -12.191], [-0.131, 3.803, -12.158], [-7.569, 9.747, -11.978], [-5.039, 8.095, -11.874], [-7.366, 5.136, -11.916], [-2.848, 3.853, -11.143], [-7.668, 10.69, -9.775], [-1.91, 1.369, -9.643], [-1.912, 6.774, -9.652], [-7.588, 5.526, -9.619], [-9.599, 6.673, -9.428], [-5.709, 6.89, -9.354], [0.017, 5.587, -9.286], [-3.811, 5.932, -8.776], [-1.825, 2.565, -7.662], [-1.919, 8.093, -7.672], [-9.515, 8.04, -7.601], [-7.694, 9.477, -7.701], [-7.583, 4.1, -7.699], [-5.752, 8.247, -7.508], [-0.008, 4.012, -7.632], [-3.759, 3.982, -7.634], [-5.702, 6.756, -5.702], [-1.901, 6.746, -5.749], [-9.528, 6.716, -5.689], [-1.919, 1.333, -5.708], [-7.604, 5.392, -5.732], [-3.805, 5.393, -5.676], [-0.01, -0.016, -5.744], [-0.012, 5.37, -5.714], [-7.62, 4.041, -3.81], [-3.81, 4.041, -3.81], [-7.62, 9.429, -3.81], [0.0, 4.041, -3.81], [-5.715, 8.082, -3.81], [-5.715, 2.694, -3.81], [-9.525, 8.082, -3.81], [-1.905, 2.694, -3.81], [-5.715, 6.735, -1.905], [-1.905, 6.735, -1.905], [-9.525, 6.735, -1.905], [-1.905, 1.347, -1.905], [-7.62, 5.388, -1.905], [-3.81, 5.388, -1.905], [0.0, 0.0, -1.905], [0.0, 5.388, -1.905], [-7.62, 4.041, 0.0], [-3.81, 4.041, 0.0], [-7.62, 9.429, 0.0], [0.0, 4.041, 0.0], [-5.715, 8.082, 0.0], [-5.715, 2.694, 0.0], [-9.525, 8.082, 0.0], [-1.905, 2.694, 0.0], [-5.715, 6.735, 1.905], [-1.905, 6.735, 1.905], [-9.525, 6.735, 1.905], [-1.905, 1.347, 1.905], [-7.62, 5.388, 1.905], [-3.81, 5.388, 1.905], [0.0, 0.0, 1.905], [0.0, 5.388, 1.905], [-7.62, 4.041, 3.81], [-3.81, 4.041, 3.81], [-7.62, 9.429, 3.81], [0.0, 4.041, 3.81], [-5.715, 8.082, 3.81], [-5.715, 2.694, 3.81], [1.905, 2.694, 3.81], [-1.905, 2.694, 3.81], [-5.733, 6.736, 5.72], [-1.91, 6.774, 5.776], [-9.54, 6.735, 5.747], [-1.874, 1.304, 5.696], [-7.634, 5.379, 5.684], [-3.802, 5.4, 5.689], [0.02, -0.065, 5.753], [-0.018, 5.42, 5.651], [-3.786, 4.105, 7.586], [-7.632, 4.014, 7.652], [-1.954, 2.756, 7.46], [-0.015, 4.087, 7.622], [-7.628, 9.409, 7.765], [-9.547, 8.088, 7.633], [-5.696, 7.977, 7.664], [-1.838, 8.125, 7.704], [-0.069, 5.857, 9.026], [-7.505, 5.855, 8.984], [3.58, 5.506, 9.584], [-9.56, 6.676, 9.531], [-1.979, 1.598, 9.526], [-5.547, 6.638, 9.587], [-1.74, 7.125, 9.862], [-3.193, 4.597, 10.395], [-5.427, 9.142, 10.971], [3.418, 4.762, 11.869], [1.696, 2.427, 12.2], [1.022, 6.464, 12.387], [-0.762, 3.942, 12.25], [-5.687, 2.875, 12.409], [-3.874, 6.638, 12.866], [-8.357, 5.517, 13.039], [-3.956, 4.336, 13.579], [-4.087, 8.807, 13.82], [-7.096, 10.278, 14.832], [-6.37, 6.214, 14.999], [-0.729, 3.537, 15.108], [-1.618, 7.41, 15.314], [-3.539, 4.716, 16.047], [-4.452, 8.828, 16.181], [-9.228, 7.666, 15.933], [1.269, 6.172, 15.955], [-3.048, 2.724, 17.482], [-4.009, 6.784, 17.494], [-8.732, 5.589, 17.387], [1.718, 4.203, 17.41], [-5.886, 4.177, 18.301], [-6.893, 8.22, 18.203], [-0.167, 1.449, 18.19], [-1.126, 5.449, 18.317], [-3.048, 2.77, 20.907], [-3.97, 6.847, 20.832], [-8.731, 5.49, 20.768], [1.683, 4.178, 20.815], [-5.892, 4.075, 21.59], [-6.856, 8.098, 21.478], [-0.165, 1.549, 21.485], [-1.157, 5.55, 21.643], [-1.62, 7.544, 23.118], [-6.361, 6.072, 22.915], [-7.319, 10.205, 22.722], [-0.649, 3.539, 23.002]]}, "structure_relaxed_in_r2scan": {"lattice_angstrom": [[3.81, 5.388, 0.0], [-11.43, 5.388, 0.0], [4.058, -4.647, 38.756]], "species": ["Sr", "Sr", "Sr", "Sr", "Zn", "S", "S", "Sr", "S", "S", "Sr", "S", "Sr", "Zn", "S", "S", "Zn", "S", "S", "Zn", "Zn", "Zn", "Zn", "Zn", "S", "S", "Zn", "S", "S", "S", "S", "S", "S", "Zn", "Zn", "Zn", "Zn", "S", "S", "S", "S", "Zn", "Zn", "Zn", "Zn", "S", "S", "S", "S", "Zn", "Zn", "Zn", "Zn", "S", "S", "S", "S", "Zn", "Zn", "Zn", "Zn", "S", "S", "S", "S", "Zn", "Zn", "Zn", "Zn", "S", "S", "S", "S", "Zn", "Zn", "Zn", "Zn", "S", "S", "S", "S", "Zn", "Zn", "Zn", "Zn", "S", "S", "Zn", "S", "S", "Zn", "Zn", "Zn", "Zn", "Zn", "Zn", "S", "S", "S", "S", "Sr", "Sr", "S", "Sr", "Sr", "S", "Zn", "Zn", "S", "Zn", "Zn", "Sr", "Sr", "Sr", "Sr", "Si", "Si", "Si", "Si", "Si", "Si", "Si", "Si", "Sr", "Sr", "Sr", "Sr", "Sr", "Sr", "Sr", "Sr", "Si", "Si", "Si", "Si", "Si", "Si", "Si", "Si"], "cartesian_positions_angstrom": [[-7.521, 9.572, -14.784], [-1.959, 6.78, -14.759], [-1.171, 2.806, -14.595], [-6.233, 5.391, -14.503], [0.775, 5.324, -13.378], [-3.504, 2.098, -13.13], [-3.803, 5.771, -12.913], [-9.47, 7.202, -12.124], [-0.107, 3.953, -11.767], [-7.578, 9.733, -11.912], [-5.018, 8.084, -11.875], [-7.387, 5.158, -11.877], [-3.006, 3.788, -11.014], [-7.678, 10.697, -9.744], [-1.934, 1.31, -9.624], [-1.852, 6.788, -9.65], [-7.58, 5.513, -9.589], [-9.589, 6.636, -9.366], [-5.699, 6.874, -9.338], [0.042, 5.314, -9.734], [-3.755, 5.978, -8.793], [-1.819, 2.529, -7.681], [-1.869, 8.076, -7.692], [-9.558, 8.067, -7.597], [-7.692, 9.457, -7.668], [-7.561, 4.077, -7.674], [-5.747, 8.245, -7.511], [-0.031, 4.024, -7.706], [-3.74, 4.007, -7.635], [-5.695, 6.751, -5.69], [-1.891, 6.748, -5.733], [-9.527, 6.72, -5.679], [-1.926, 1.328, -5.697], [-7.603, 5.398, -5.749], [-3.792, 5.396, -5.688], [-0.013, -0.006, -5.754], [-0.013, 5.343, -5.785], [-7.62, 4.041, -3.81], [-3.81, 4.041, -3.81], [-7.62, 9.429, -3.81], [0.0, 4.041, -3.81], [-5.715, 8.082, -3.81], [-5.715, 2.694, -3.81], [-9.525, 8.082, -3.81], [-1.905, 2.694, -3.81], [-5.715, 6.735, -1.905], [-1.905, 6.735, -1.905], [-9.525, 6.735, -1.905], [-1.905, 1.347, -1.905], [-7.62, 5.388, -1.905], [-3.81, 5.388, -1.905], [0.0, 0.0, -1.905], [0.0, 5.388, -1.905], [-7.62, 4.041, 0.0], [-3.81, 4.041, 0.0], [-7.62, 9.429, 0.0], [0.0, 4.041, 0.0], [-5.715, 8.082, 0.0], [-5.715, 2.694, 0.0], [-9.525, 8.082, 0.0], [-1.905, 2.694, 0.0], [-5.715, 6.735, 1.905], [-1.905, 6.735, 1.905], [-9.525, 6.735, 1.905], [-1.905, 1.347, 1.905], [-7.62, 5.388, 1.905], [-3.81, 5.388, 1.905], [0.0, 0.0, 1.905], [0.0, 5.388, 1.905], [-7.62, 4.041, 3.81], [-3.81, 4.041, 3.81], [-7.62, 9.429, 3.81], [0.0, 4.041, 3.81], [-5.715, 8.082, 3.81], [-5.715, 2.694, 3.81], [1.905, 2.694, 3.81], [-1.905, 2.694, 3.81], [-5.732, 6.729, 5.705], [-1.904, 6.778, 5.764], [-9.533, 6.745, 5.746], [-1.87, 1.306, 5.694], [-7.636, 5.378, 5.69], [-3.794, 5.402, 5.702], [0.028, -0.058, 5.764], [-0.017, 5.419, 5.668], [-3.773, 4.103, 7.583], [-7.637, 4.01, 7.641], [-1.954, 2.742, 7.483], [-0.019, 4.086, 7.626], [-7.61, 9.416, 7.76], [-9.544, 8.109, 7.644], [-5.688, 7.961, 7.657], [-1.829, 8.139, 7.699], [-0.05, 5.815, 9.097], [-7.538, 5.834, 9.022], [3.61, 5.511, 9.61], [-9.563, 6.703, 9.522], [-1.963, 1.582, 9.532], [-5.545, 6.585, 9.53], [-1.734, 7.136, 9.833], [-3.151, 4.584, 10.438], [-5.416, 9.04, 10.994], [3.46, 4.759, 11.861], [1.741, 2.395, 12.252], [1.066, 6.451, 12.454], [-0.662, 3.993, 12.165], [-5.656, 2.746, 12.35], [-3.876, 6.634, 12.907], [-8.268, 5.465, 12.947], [-3.886, 4.297, 13.567], [-4.265, 8.756, 13.861], [-7.131, 10.276, 14.857], [-6.386, 6.243, 14.97], [-0.753, 3.568, 15.069], [-1.644, 7.426, 15.303], [-3.602, 4.753, 16.007], [-4.522, 8.837, 16.213], [-9.252, 7.662, 15.888], [1.25, 6.17, 15.92], [-3.042, 2.763, 17.425], [-4.0, 6.802, 17.487], [-8.717, 5.612, 17.377], [1.723, 4.202, 17.382], [-5.897, 4.192, 18.29], [-6.911, 8.216, 18.225], [-0.18, 1.476, 18.178], [-1.137, 5.464, 18.305], [-3.048, 2.8, 20.842], [-3.986, 6.858, 20.813], [-8.742, 5.505, 20.739], [1.686, 4.186, 20.771], [-5.898, 4.094, 21.579], [-6.865, 8.107, 21.458], [-0.18, 1.553, 21.434], [-1.138, 5.567, 21.629], [-1.627, 7.578, 23.103], [-6.393, 6.062, 22.938], [-7.317, 10.211, 22.694], [-0.643, 3.549, 22.994]]}}], "notes_on_the_results": {"notes": ["in cells 1 and 2 the two interfaces together are rich in the semiconductor's anions, as the search could choose among a face's endings and add atoms; a real contact with fewer to draw on could have another barrier", "at electron barriers under 0.21 eV the Fermi level is inside r²SCAN's own conduction band, whose electrons may hold the barrier up", "in all of its cells the two crystals have mixed, so the interface isn't abrupt: the barrier there is that of the mixed layer found, and not of the contact's own crystal and face, and the interface energy includes the heat of that reaction, as far as this thin cell and short search let it go", "the search could add or remove atoms at the chemical potentials given, as if from a reservoir, and the interface energy includes what that gained; had the two crystals been their only source, with pure elements left over, the same cells would give −0.38 J/m², or less if those elements reacted in turn", "the calculated gap is 0.2 to 0.4 eV narrower than the measured one"]}, "run_times": ["structure search with the learned potential PET-MAD, 2 runs (139 to 144 atoms): 555 to 579 s each on 16 vCPUs (AMD EPYC).", "r²SCAN relaxation in our DFT code, 2 runs (139 to 144 atoms): 129 to 152 s each on 16 vCPUs (AMD EPYC).", "r²SCAN single point in our DFT code (144 atoms): 876 s on 16 vCPUs (AMD EPYC).", "r²SCAN single point in our DFT code (139 atoms): 89 s on 16 vCPUs (AMD EPYC)."]}